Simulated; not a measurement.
{"formula": "TiFeIrGa", "space_group": "F-43m", "property": "quasiparticle band gap", "method": {"name": "G₀W₀ from HSE06, without phonons or spin–orbit coupling", "program": "VASP 6.6.1", "known_error": "In our tests on 15 magnetic insulators of 3d metals, G₀W₀ from HSE06 was within 0.45 eV of the measured gap, mostly an optical one, in five of divalent manganese, and 0.8 to 1.8 eV too wide in the others, but in one more, which r²SCAN leaves nearly without a gap, it was 1.1 eV too narrow."}, "notes": ["The remaining notes are on the crystal's structure and ground state.", "r²SCAN puts the magnetic metals Cr, Fe and Co too low in energy beside many of their compounds, so one that has been made can seem unstable, most of all where that element is among its competing phases.", "The ground state's two gaps alone don't show whether spin–orbit coupling has inverted the bands.", "r²SCAN can choose the wrong magnetic order, or give one to a crystal that really has none."], "caution": "The crystal's structure or ground state is in some doubt; see the notes after the results.", "structure": {"cell": {"a": 5.968}, "sites": [["Ti", "4a", 0, 0, 0], ["Fe", "4c", 0.25, 0.25, 0.25], ["Ir", "4d", 0.75, 0.75, 0.75], ["Ga", "4b", 0.5, 0.5, 0.5]], "relaxed_in": "r²SCAN", "starting_structure": "a calculated one from the Alexandria database"}, "values": {"band_gap_eV": null}, "ground_state": {"method": "r²SCAN", "program": "our DFT code", "energy_above_hull_meV_per_atom": 46, "band_gap_eV": 0.15, "band_gap_with_spin_orbit_eV": 0.13, "magnetic_order": "antiferromagnetic"}, "notes_on_the_results": {"notes": ["G₀W₀ gives no result. VASP's gap in HSE06 is 1.29 eV where the ground state's is 0.88, so its run settled in another state. On 25 k-points and with the smallest basis, G₀W₀'s gap is 1.26 eV, which isn't counted.", "The remaining notes are on the crystal's structure and ground state.", "Calculated moments can open a gap as narrow as this crystal's in one that is really a metal, as r²SCAN's do in TaSe₂, though a real gap may also be wider."]}, "run_times": {"this_property": ["Our DFT code, r²SCAN single point with band energies (8 atoms, 392 k-points, bands at 6 k-points, spin-polarised): 39 s on 4 vCPUs (Intel Xeon).", "Our DFT code, HSE06 single point with band energies, 2 runs (8 atoms, 64 k-points, spin-polarised): 36 s (bands at 3 k-points) and 49 s (bands at 4 k-points) on 16 vCPUs (AMD EPYC).", "Our DFT code, HSE06 single point (8 atoms, 64 k-points, spin-polarised): 2.2 min on 16 vCPUs (AMD EPYC)."]}}